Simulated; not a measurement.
{"formula": "Rb2KUTe4", "space_group": "P2/m", "property": "effective masses", "method": {"name": "r²SCAN+rVV10 without spin–orbit coupling or phonons, as the bare bands' conductivity masses, averaged over each edge's carriers at 300 K", "program": "The DFT code and BoltzTraP2 26.3.1"}, "notes": ["A carrier's mass is the harmonic mean over directions.", "The distance to the next band is the least at one k-point, among the states within 0.1 eV of the edge.", "The moments are held in their order, which a real crystal may have lost at 300 K. Another order, even of nearly the same energy, can halve or double a heavy mass.", "Values are capped at 50 mₑ. A heavier mass is only rough, and the interpolation's noise can make it far too light.", "In reality an actinide's 5f bands are much changed by spin–orbit coupling and by correlation, which are left out, so the figures for any edge that is made of them are only a rough guide.", "The remaining notes are on the crystal's structure and ground state.", "A partly filled 5f shell has several states in r²SCAN, and a calculation can end in one that is up to 0.1 eV per atom above the lowest, with another gap and another ranking of the magnetic orders.", "The ground state's moments on uranium are the spins alone, without the orbital moments that spin–orbit coupling brings. The real moments on uranium, and their order, may be quite different, or they may vanish.", "r²SCAN+rVV10 can choose the wrong magnetic order, or give one to a crystal that really has none."], "caution": "Some of these results are doubtful; see the notes after them.", "values": {"electron_mass_mₑ": 3.5, "electron_masses_by_direction_mₑ": {"along b": 1.2, "at 3° from [101]": 46, "along [10−1]": "over 50"}, "electron_density_of_states_mass_mₑ": 7.7, "effective_density_of_conduction_states_at_300_K_per_cm3": 5.4e+20, "distance_to_the_next_conduction_band_of_its_spin_eV": 0.05, "hole_mass_mₑ": 1.3, "hole_masses_by_direction_mₑ": {"along b": 1.2, "at 5° from the normal to the ab plane": 1.2, "at 5° from a": 1.8}, "hole_density_of_states_mass_mₑ": 1.3, "effective_density_of_valence_states_at_300_K_per_cm3": 3.5e+19, "distance_to_the_next_valence_band_of_its_spin_eV": 0.21}, "structure": {"cell": {"a": 8.399, "b": 4.654, "c": 8.667, "beta": 107.26}, "sites": [["Rb", "1a", 0, 0, 0], ["Rb", "1e", 0.5, 0.5, 0], ["K", "1f", 0, 0.5, 0.5], ["U", "1g", 0.5, 0, 0.5], ["Te", "2m", 0.2808, 0, 0.7068], ["Te", "2n", 0.2966, 0.5, 0.3024]], "relaxed_in": "r²SCAN+rVV10", "starting_structure": "a calculated one from the Alexandria database"}, "ground_state": {"method": "r²SCAN+rVV10", "program": "dft", "energy_above_hull_meV_per_atom": 57, "magnetic_order": "antiferromagnetic"}, "notes_on_the_results": {"notes": ["Electrons: 1.19 mₑ along b, 45.9 at 3° from [101] and 260 along [10−1], with a harmonic mean of 3.45. Their density-of-states mass, with all bands and valleys, is 7.70 mₑ. At the edge's own wavevector, the next band of its spin lies 0.29 eV higher. Among the states within 0.1 eV of the edge, that vertical distance falls to about 0.05 eV.", "The gap of these bands, 0.35 eV, is well under HSE06's, 0.95, so their edges may be other states than the real ones, or have other shapes.", "The magnetic cell is twice as large as the crystal's primitive cell. That folds the bands, so the next band can be the same one, brought from another wavevector.", "The remaining notes are on the crystal's structure and ground state.", "In r²SCAN+rVV10, a gap as narrow as this crystal's is often half the real one, or less."], "on_the_method": {"known_error": "We have no test on magnets or on bands as narrow as its electrons', whose masses depend strongly on the functional, and whose real carriers often hop as small polarons."}}, "run_times": {"this_property": ["r²SCAN+rVV10 single point with band energies, 5 runs (16 atoms, 144 k-points, spin-polarised): from 64 s (bands at 32 k-points) to 3.5 min (bands at 320 k-points) on 16 vCPUs (Intel Xeon), summing to 12 min.", "BoltzTraP2, band interpolation and Boltzmann transport (16 atoms, 14 bands, 480 irreducible k-points): 5 s on 4 vCPUs (Intel Xeon).", "Together these used 3.2 vCPU-hours."]}}